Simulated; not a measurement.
{"formula": "Np2H2IBr3", "space_group": "P3m1", "property": "band gap", "method": {"name": "HSE06, without phonons or spin–orbit coupling", "program": "dft", "known_error": "We have no test on such magnets, and in our tests on four magnetic dioxides of actinides HSE06 missed the measured gap by 0.3 eV on average."}, "notes": ["Whether the gap is direct is judged in the zone of the magnetic cell, which is 4 times as large as the crystal's primitive cell and folds its bands.", "Spin–orbit coupling, which is left out, splits a partly filled f shell, and may change this gap markedly.", "The remaining notes are on the crystal's structure and ground state.", "A partly filled 5f shell has several states in r²SCAN, and a calculation can end in one that is up to 0.1 eV per atom above the lowest, with another gap and another ranking of the magnetic orders.", "The ground state's moments on neptunium are the spins alone, without the orbital moments that spin–orbit coupling brings. The real moments on neptunium, and their order, may be quite different, or they may vanish.", "r²SCAN puts the filled 5f levels of neptunium too high and the empty ones too low, so the real gap may be much wider than r²SCAN's, as it was by 1.5 to 2 eV in our tests of three dioxides.", "r²SCAN+rVV10 can choose the wrong magnetic order, or give one to a crystal that really has none."], "caution": "The crystal's structure or ground state is in some doubt; see the notes after the results.", "values": {"band_gap_eV": 3.21, "gap_type": "direct", "least_direct_gap_eV": 3.21, "band_gap_with_spin_orbit_eV": null}, "structure": {"cell": {"a": 3.995, "c": 14.386}, "sites": [["Np", "1a", 0, 0, 0], ["Np", "1a", 0, 0, 0.4839], ["H", "1b", "1/3", "2/3", 0.4838], ["H", "1c", "2/3", "1/3", 0.9959], ["I", "1b", "1/3", "2/3", 0.8472], ["Br", "1b", "1/3", "2/3", 0.1341], ["Br", "1c", "2/3", "1/3", 0.3489], ["Br", "1c", "2/3", "1/3", 0.6185]], "relaxed_in": "r²SCAN+rVV10", "starting_structure": "a calculated one from the Open Quantum Materials Database"}, "ground_state": {"method": "r²SCAN+rVV10", "program": "dft", "energy_above_hull_meV_per_atom": 0, "band_gap_eV": 1.68, "band_gap_with_spin_orbit_eV": 1.45, "magnetic_order": "ferrimagnetic"}, "notes_on_the_results": {"notes": ["Both edges belong to the spin of the positive moments.", "HSE06 with spin–orbit coupling isn't set up here for magnets. The change that the coupling makes in r²SCAN+rVV10 would leave a gap of 2.98 eV, but what it does to this partly filled shell there needn't hold in HSE06.", "The remaining notes are on the crystal's structure and ground state.", "Its opposed Np moments are equal, as in an antiferromagnet, and it counts as ferrimagnetic only because the cell that was calculated lacks the symmetry that relates their sites in the structure that is given.", "In its magnetic order, a distortion shifts atoms by up to 0.09 Å, which is averaged out in the structure that is given.", "The ground state's band edges weren't searched for again with spin–orbit coupling, so its gap with that may be too wide."]}, "run_times": {"this_property": ["HSE06 single point with band energies, 2 runs (32 atoms, 15 k-points, bands at 7 k-points, spin-polarised): 36 to 44 min each on 32 vCPUs (Intel Xeon).", "PBEsol+U single point (32 atoms, 9 k-points, spin-polarised): 5.2 min on 16 vCPUs (Intel Xeon).", "PBEsol+U single point (32 atoms, 9 k-points, spin-polarised): 2.9 min on 4 vCPUs (Intel Xeon).", "PBEsol+U search for the lowest filling of the orbitals (32 atoms, 9 k-points, spin-polarised, light settings): 16 min on 4 vCPUs (Intel Xeon).", "Together these used 45 vCPU-hours."]}}